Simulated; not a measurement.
{"formula": "TeI", "space_group": "C2/m", "property": "band gap", "method": {"name": "HSE06, without phonons or spin–orbit coupling, but for the values that name the coupling", "program": "dft", "known_error": "In our tests on 150 semiconductors to which it gave 1 to 4 eV, HSE06 missed the measured gap by 0.3 eV on average, and was up to about 1 eV too narrow in ionic ones."}, "notes": ["HSE06's band edges were sought on its k-mesh, at points where the ground state's bands lie at or near their edges, and where its own levels pointed to a narrower gap. So a place that symmetry doesn't fix is usually taken from those bands, and is only rough.", "The change that spin–orbit coupling makes to the gap is from HSE06 made self-consistent with it.", "In our tests on 16 gaps under 4 eV, HSE06 with the coupling was 0.2 eV narrower than measured on average, and it can be 1 eV narrower in an ionic crystal.", "Coordinates of k are in the reciprocal axes of the conventional cell."], "structure": {"cell": {"a": 15.622, "b": 4.199, "c": 12.144, "beta": 128.93}, "sites": [["Te", "4i", 0.0813, 0, 0.3433], ["Te", "4i", 0.302, 0, 0.6833], ["I", "4i", 0.1049, 0, 0.9403], ["I", "4i", 0.3431, 0, 0.3122]], "relaxed_in": "r²SCAN+rVV10", "starting_structure": "a measured one from the Crystallography Open Database"}, "values": {"band_gap_eV": 1.33, "gap_type": "indirect", "valence_top_at": "near k = (0, 0.03, 0.33)", "conduction_bottom_at": "zone-boundary point k = (1, 0, 0)", "least_direct_gap_eV": 1.62, "least_direct_gap_at": "zone-boundary point k = (1, 0, 0)", "band_gap_with_spin_orbit_eV": 1.12, "least_direct_gap_with_spin_orbit_eV": 1.31}, "measured": ["Measured: band gap 0.78 eV (β, single crystal, thermal gap from conductivity, electrical conductivity vs temperature).", "Measured on TeI (P-1): band gap 1.1 eV (300 K, thermal activation).", "Measured on TeI (α, P-1): optical gap 1.32 eV (optical)."], "ground_state": {"method": "r²SCAN+rVV10", "program": "dft", "energy_above_hull_meV_per_atom": 0, "band_gap_eV": 0.91, "band_gap_with_spin_orbit_eV": 0.75, "magnetic_order": "none"}, "run_times": {"this_property": ["HSE06 single point with band energies, 2 runs (8 atoms): 18 s (24 k-points, bands at 3 k-points) and 56 s (60 k-points, bands at 6 k-points) on 16 vCPUs.", "HSE06+SOC single point with band energies (8 atoms, 24 k-points, bands at 3 k-points): 3.4 min on 32 vCPUs (Intel Xeon).", "Together these used 2.2 vCPU-hours."]}}